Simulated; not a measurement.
{"material": "amorphous SiO₂/largely crystalline HfO₂ with an oxide layer of 50% Ba and 50% Ca", "family": "dipole layers between amorphous silica and largely crystalline hafnia", "design": {"dopant": "Ca", "codopant": "Ba", "share": 50}, "added_cations_1e14_per_cm2": {"Ba": 3.63, "Ca": 3.63}, "method": "Learned potentials made this structure. NEP89 quenched the two films, and PET-MAD relaxed them, and then, with every mass set to 25 u, melted the middle of the stack at 5000 K, held it at 3200 K for 4.5 ps, cooled it to 1400 K in 9 ps and then to 100 K, and relaxed it. r²SCAN at 500 eV (PAW, Γ point, dipole correction) then relaxed it for up to 12 steps, towards 0.12 eV/Å. Atoms tagged 0 stayed where the potentials put them, and those tagged 2 moved as one body. The undoped stacks' and crystalline oxides' values were calculated beforehand in the DFT code, with the same PAW files. A threshold shift is the vacuum step of a blank, which is the same stack with a layer of HfO₂, less this stack's.", "check_against_measurements": "This method missed its check: for six elements, differences between mean shifts were 0.32 V off, where 0.25 was allowed and predicting no change gives 0.44. That supports a large change's direction, and not its size. The other quantities are unchecked. No measured shift was compared for Ba. No measured shift was compared for Ca.", "limits": "There is no silicon channel, gate metal or fixed charge, and the layer was put at the interface by hand. The potentials have no explicit long-range electrostatics. PET-MAD's energies favour large dipoles more than r²SCAN's do, so it probably exaggerates differences between layers. The slab's free faces can set its gap. The melt's height is fixed by an assumed volume for each oxide, which the added thickness mostly repeats.", "note": "This is one small glass. Its step scatters from glass to glass by 0.6 to 1.2 V, depending on the layer, so only the mean of many is a prediction. A state's shares are as the DFT code divides it among the atoms, and another division would give other shares.", "zero_of_the_shifts": "The blank only adds HfO₂ to HfO₂, which should shift nothing, yet its vacuum step lies 0.26 ± 0.05 V from that of the stack with no layer, for an unknown cause. So the zero of these shifts is unsure by about that much, and those from the blank were mostly more negative than the measured ones.", "threshold_shift_of_all_cells_V": {"mean": -1.093, "standard_error": 0.077, "cells": 128, "mean_from_the_stack_with_no_layer": -0.828}, "r2SCAN": {"vacuum_step_hafnia_less_silica_eV": 0.275, "slab_gap_eV": 3.226, "highest_filled_state_shares": {"O": 0.95, "Si": 0.01, "Hf": 0.03, "Ba": 0.01, "Ca": 0.0}, "lowest_empty_state_shares": {"O": 0.59, "Si": 0.38, "Hf": 0.0, "Ba": 0.0, "Ca": 0.03}, "threshold_shift_V": -1.795, "largest_force_left_eV_per_angstrom": 0.053, "dopants": {"Ba": {"effective_coordination_number": 6.24, "oxygen_bond_angstrom": 2.745, "share_of_its_oxygens_on_Si": 0.68, "share_of_its_oxygens_on_Hf": 0.47}, "Ca": {"effective_coordination_number": 4.61, "oxygen_bond_angstrom": 2.312, "share_of_its_oxygens_on_Si": 0.5, "share_of_its_oxygens_on_Hf": 0.56}}, "Si_O_Si_bridges": 39, "oxygens_on_one_Si": 17, "O_O_bonds": 0}, "structure_from_the_learned_potentials": {"cell_angstrom": [10.5, 10.5, 29.0], "elements": "O Si O Si O O O Si O O Si Si O O Si Si O Si O Si O O O O O O Si O O Si Si O Si O O O O O O O O O Si O Si Si Si Si O O O O O O O O Si Si O O O O Si Si O O Si O O O O Si O O Hf O Hf O O O O O O O Hf Hf O Hf O O O O O O O O O O O Hf O Hf O O O Hf Hf O Hf O Hf O O O O Hf O O O O O Hf Hf Hf O Hf O Hf O O O O O Hf Hf O Hf Hf Hf O Hf O Hf O O O Ba Ca O Ba Ca O Ba O O Ba Ca O O Ca", "tags": "1001101011100111000101100011100111001000000110010111100010001011001111101211211111111112221221112222222121112221222121212221111122212112222111221111111111111111", "positions_angstrom": [[6.158, 1.516, 12.05], [8.084, 5.656, 6.467], [2.458, 1.23, 7.664], [9.528, 7.817, 13.27], [4.167, 6.39, 9.86], [4.621, 7.228, 5.372], [2.354, 3.101, 9.731], [8.967, 0.831, 7.052], [5.475, 6.616, 12.307], [5.686, 8.336, 10.419], [2.309, 1.965, 10.935], [7.81, 8.662, 6.669], [7.625, 8.585, 8.302], [9.794, 2.51, 15.347], [4.624, 7.324, 11.14], [6.6, 9.23, 9.447], [8.011, 5.58, 8.096], [2.859, 3.557, 5.634], [8.404, 7.239, 6.14], [1.64, 0.083, 18.014], [5.014, 1.647, 7.11], [8.899, 6.45, 12.761], [4.558, 4.572, 16.492], [6.356, 9.006, 6.037], [0.539, 3.223, 7.832], [4.599, 8.04, 7.836], [5.247, 2.388, 10.986], [7.765, 3.518, 13.057], [9.008, 4.724, 10.421], [5.016, 5.669, 5.786], [3.93, 6.607, 8.262], [7.473, 10.105, 10.484], [1.246, 7.405, 9.095], [1.832, 2.494, 12.331], [9.648, 1.973, 6.103], [4.716, 5.544, 7.364], [1.423, 0.812, 10.158], [10.43, 6.488, 8.82], [6.643, 5.344, 5.702], [5.637, 10.237, 8.626], [2.336, 6.854, 8.02], [2.965, 3.714, 7.246], [6.07, 1.26, 8.257], [5.169, 3.865, 11.535], [10.392, 3.7, 16.24], [10.417, 3.417, 6.313], [4.815, 8.59, 6.306], [1.797, 7.288, 12.161], [9.85, 0.458, 8.346], [1.832, 5.91, 12.934], [8.689, 1.121, 12.333], [8.497, 9.053, 12.765], [1.46, 7.006, 10.604], [3.967, 4.629, 5.04], [7.546, 1.38, 7.61], [0.984, 8.976, 8.912], [8.64, 10.175, 11.598], [3.644, 0.997, 6.522], [3.87, 9.921, 6.091], [9.304, 4.615, 6.083], [3.879, 1.462, 11.076], [1.226, 3.705, 5.331], [9.228, 5.537, 9.145], [7.437, 1.963, 13.015], [8.76, 9.914, 6.264], [3.258, 1.998, 5.275], [0.323, 10.336, 9.502], [9.967, 9.859, 10.773], [5.926, 2.263, 9.508], [6.943, 1.427, 14.433], [0.575, 8.189, 12.798], [2.073, 2.758, 8.198], [3.497, 6.747, 18.433], [3.252, 9.038, 22.139], [5.044, 6.543, 16.91], [6.663, 6.445, 18.567], [1.5, 7.924, 22.424], [1.665, 7.719, 20.22], [2.764, 9.618, 17.307], [1.071, 5.1, 19.903], [2.014, 10.332, 19.633], [3.222, 3.692, 18.861], [5.004, 2.388, 20.39], [4.333, 7.007, 15.215], [3.178, 1.725, 19.809], [3.106, 5.514, 19.938], [4.489, 0.271, 19.054], [10.251, 0.011, 23.527], [8.499, 4.109, 23.953], [4.998, 4.108, 23.96], [10.142, 6.874, 17.862], [8.502, 1.303, 23.902], [1.502, 9.363, 23.951], [4.933, 5.125, 20.45], [5.299, 9.796, 15.111], [1.327, 2.472, 20.37], [10.25, 9.039, 22.138], [8.499, 9.361, 23.953], [5.0, 6.552, 23.903], [3.252, 5.258, 23.529], [10.247, 1.262, 21.942], [3.252, 0.008, 23.53], [1.497, 6.553, 23.896], [8.59, 2.351, 20.278], [1.496, 1.304, 23.899], [10.185, 3.568, 19.737], [10.325, 6.755, 19.766], [8.928, 5.159, 20.001], [6.75, 0.009, 23.529], [3.253, 3.789, 22.138], [8.498, 2.673, 22.427], [10.175, 3.364, 17.818], [6.746, 3.79, 22.14], [3.252, 1.262, 21.947], [5.001, 9.36, 23.956], [8.774, 6.909, 16.435], [6.745, 6.512, 21.947], [5.193, 8.619, 17.734], [6.748, 9.04, 22.137], [9.498, 5.025, 15.862], [10.25, 6.511, 21.943], [8.499, 7.924, 22.427], [6.749, 5.258, 23.531], [3.512, 8.762, 19.204], [6.872, 6.364, 15.862], [6.943, 8.503, 19.067], [6.446, 1.114, 17.442], [4.826, 0.047, 16.862], [1.503, 4.111, 23.953], [3.251, 6.512, 21.945], [5.004, 1.303, 23.905], [0.078, 10.452, 17.844], [8.501, 6.55, 23.897], [3.109, 3.253, 16.895], [6.814, 5.071, 19.948], [10.251, 3.787, 22.138], [5.0, 7.922, 22.428], [1.502, 2.673, 22.426], [10.251, 5.259, 23.526], [8.67, 7.976, 20.247], [6.643, 1.616, 19.455], [7.574, 10.336, 19.564], [4.999, 2.672, 22.43], [6.749, 1.264, 21.945], [9.404, 8.02, 14.894], [6.82, 3.53, 18.728], [8.816, 0.106, 15.923], [4.695, 0.899, 13.803], [7.95, 8.543, 17.343], [7.087, 3.496, 16.105], [9.788, 10.442, 20.059], [4.066, 1.774, 15.855], [10.384, 4.053, 13.011], [2.247, 1.597, 17.849], [5.087, 8.233, 20.304], [3.858, 4.898, 13.722], [7.155, 5.165, 11.765], [1.511, 3.934, 15.932], [3.318, 7.989, 11.927], [6.073, 7.871, 14.221]]}, "structure_after_r2SCAN": {"cell_angstrom": [10.5, 10.5, 29.0], "elements": "O Si O Si O O O Si O O Si Si O O Si Si O Si O Si O O O O O O Si O O Si Si O Si O O O O O O O O O Si O Si Si Si Si O O O O O O O O Si Si O O O O Si Si O O Si O O O O Si O O Hf O Hf O O O O O O O Hf Hf O Hf O O O O O O O O O O O Hf O Hf O O O Hf Hf O Hf O Hf O O O O Hf O O O O O Hf Hf Hf O Hf O Hf O O O O O Hf Hf O Hf Hf Hf O Hf O Hf O O O Ba Ca O Ba Ca O Ba O O Ba Ca O O Ca", "tags": "1001101011100111000101100011100111001000000110010111100010001011001111101211211111111112221221112222222121112221222121212221111122212112222111221111111111111111", "positions_angstrom": [[6.146, 1.384, 12.096], [8.084, 5.656, 6.467], [2.458, 1.23, 7.664], [9.617, 7.616, 13.206], [4.192, 6.317, 9.836], [4.621, 7.228, 5.372], [2.37, 3.082, 9.724], [8.967, 0.831, 7.052], [5.608, 6.45, 12.212], [5.64, 8.291, 10.383], [2.352, 1.918, 10.905], [7.81, 8.662, 6.669], [7.625, 8.585, 8.302], [10.046, 1.94, 15.192], [4.69, 7.198, 11.142], [6.578, 9.195, 9.452], [8.011, 5.58, 8.096], [2.859, 3.557, 5.634], [8.404, 7.239, 6.14], [1.999, -0.734, 17.924], [5.014, 1.647, 7.11], [8.886, 6.333, 12.604], [4.865, 3.852, 16.406], [6.356, 9.006, 6.037], [0.539, 3.223, 7.832], [4.599, 8.04, 7.836], [5.259, 2.248, 11.006], [7.774, 3.343, 13.089], [9.063, 4.588, 10.338], [5.016, 5.669, 5.786], [3.93, 6.607, 8.262], [7.479, 9.953, 10.551], [1.252, 7.404, 9.096], [1.938, 2.46, 12.312], [9.648, 1.973, 6.103], [4.716, 5.544, 7.364], [1.378, 0.821, 10.153], [10.43, 6.488, 8.82], [6.643, 5.344, 5.702], [5.637, 10.237, 8.626], [2.336, 6.854, 8.02], [2.965, 3.714, 7.246], [6.07, 1.26, 8.257], [5.172, 3.727, 11.536], [10.746, 3.034, 16.131], [10.417, 3.417, 6.313], [4.815, 8.59, 6.306], [1.886, 7.108, 12.148], [9.85, 0.458, 8.346], [1.895, 5.704, 12.864], [8.736, 1.035, 12.216], [8.66, 8.952, 12.824], [1.535, 6.963, 10.575], [3.967, 4.629, 5.04], [7.546, 1.38, 7.61], [0.984, 8.976, 8.912], [8.696, 10.038, 11.61], [3.644, 0.997, 6.522], [3.87, 9.921, 6.091], [9.304, 4.615, 6.083], [3.894, 1.342, 10.93], [1.226, 3.705, 5.331], [9.245, 5.509, 9.132], [7.497, 1.782, 13.004], [8.76, 9.914, 6.264], [3.258, 1.998, 5.275], [0.312, 10.32, 9.5], [9.991, 9.732, 10.743], [6.003, 2.213, 9.545], [7.14, 1.081, 14.387], [0.662, 8.004, 12.782], [2.073, 2.758, 8.198], [3.895, 5.914, 18.389], [3.664, 8.14, 22.083], [5.427, 5.813, 16.877], [7.046, 5.637, 18.514], [1.912, 7.026, 22.369], [2.075, 6.847, 20.17], [3.128, 8.785, 17.247], [1.476, 4.243, 19.781], [2.323, 9.483, 19.548], [3.638, 2.846, 18.803], [5.401, 1.508, 20.335], [4.737, 6.375, 15.198], [3.564, 0.882, 19.751], [3.519, 4.665, 19.882], [4.812, -0.616, 19.03], [10.662, -0.888, 23.472], [8.911, 3.21, 23.898], [5.41, 3.21, 23.905], [10.515, 6.189, 17.821], [8.914, 0.404, 23.847], [1.914, 8.464, 23.896], [5.334, 4.245, 20.405], [5.861, 9.153, 15.124], [1.722, 1.617, 20.309], [10.661, 8.14, 22.082], [8.911, 8.462, 23.898], [5.411, 5.653, 23.848], [3.663, 4.36, 23.474], [10.659, 0.363, 21.887], [3.664, -0.891, 23.474], [1.909, 5.654, 23.841], [9.045, 1.462, 20.215], [1.908, 0.406, 23.844], [10.598, 2.717, 19.643], [10.721, 5.892, 19.703], [9.352, 4.296, 19.939], [7.162, -0.89, 23.474], [3.664, 2.89, 22.083], [8.91, 1.774, 22.372], [10.491, 2.634, 17.695], [7.158, 2.891, 22.084], [3.664, 0.363, 21.892], [5.412, 8.461, 23.901], [9.152, 6.313, 16.385], [7.156, 5.614, 21.892], [5.572, 7.822, 17.702], [7.159, 8.142, 22.082], [9.957, 4.441, 15.764], [10.662, 5.612, 21.888], [8.91, 7.025, 22.372], [7.16, 4.359, 23.476], [3.854, 7.923, 19.174], [7.279, 5.666, 15.85], [7.315, 7.699, 19.088], [6.8, 0.36, 17.469], [5.215, -0.741, 16.887], [1.915, 3.212, 23.898], [3.663, 5.613, 21.89], [5.415, 0.404, 23.85], [0.433, 9.686, 17.721], [8.913, 5.651, 23.842], [3.476, 2.467, 16.842], [7.222, 4.316, 19.945], [10.663, 2.888, 22.082], [5.412, 7.023, 22.373], [1.914, 1.774, 22.37], [10.663, 4.36, 23.471], [9.036, 7.088, 20.202], [7.096, 0.819, 19.477], [7.989, 9.514, 19.534], [5.411, 1.773, 22.374], [7.16, 0.365, 21.89], [9.53, 7.568, 14.837], [7.263, 2.735, 18.781], [9.01, -0.44, 15.955], [5.085, 0.232, 13.877], [8.294, 7.833, 17.348], [7.465, 2.936, 16.212], [10.224, 9.585, 19.99], [4.401, 0.956, 15.871], [10.408, 3.855, 13.002], [2.617, 0.781, 17.796], [5.462, 7.374, 20.252], [3.84, 4.483, 13.734], [7.175, 4.922, 11.675], [1.882, 3.182, 15.874], [3.399, 7.822, 11.977], [6.516, 7.229, 14.23]]}, "run_times": ["melt and quench of 2 cells with the learned potential PET-MAD, 64 runs (160 atoms): 1,966 to 6,242 s each on 4 vCPUs (AMD EPYC, Intel Xeon).", "r²SCAN relaxation, 128 runs (160 atoms): 118 to 1,112 s each on 16 vCPUs (AMD EPYC, Intel Xeon).", "HSE06 single point, 4 runs (160 atoms): 519 to 1,405 s each on 16 vCPUs (AMD EPYC, Intel Xeon)."]}